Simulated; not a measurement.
{"formula": "Cs3Rb3Zn2O5", "space_group": "Cm", "property": "band gap", "method": {"name": "HSE06, without phonons or spin–orbit coupling, but for the values that name the coupling", "program": "dft", "known_error": "In our tests on 31 oxides and halides of Zn, Cd, Ga, In, Ge, Sn or Sb, HSE06's gap was nearly always narrower than the measured one, by 0.55 eV on average."}, "notes": ["Coordinates of k are in the reciprocal axes of the conventional cell."], "values": {"band_gap_eV": 2.96, "gap_type": "indirect", "valence_top_at": "zone-boundary point k = (0, 1, 0)", "conduction_bottom_at": "Γ", "least_direct_gap_eV": 3.06, "least_direct_gap_at": "Γ", "band_gap_with_spin_orbit_eV": 2.96}, "structure": {"cell": {"a": 7.216, "b": 12.195, "c": 7.072, "beta": 94.92}, "sites": [["Cs", "2a", 0, 0, 0], ["Cs", "4b", 0.1504, 0.2595, 0.3262], ["Rb", "2a", 0.3002, 0, 0.6498], ["Rb", "4b", 0.1483, 0.2824, 0.8196], ["Zn", "2a", 0.448, 0, 0.1457], ["Zn", "2a", 0.8332, 0, 0.5257], ["O", "2a", 0.5907, 0, 0.3888], ["O", "4b", 0.3615, 0.1321, 0.0321], ["O", "4b", 0.4458, 0.3676, 0.6073]], "relaxed_in": "r²SCAN", "starting_structure": "a calculated one from the Open Quantum Materials Database"}, "ground_state": {"method": "r²SCAN", "program": "dft", "energy_above_hull_meV_per_atom": 14, "band_gap_eV": 2.05, "magnetic_order": "none"}, "notes_on_the_results": {"notes": ["Spin–orbit coupling doesn't change the gap in r²SCAN on this structure, and so is taken not to change HSE06's."]}, "run_times": {"this_property": ["HSE06 single point with band energies (13 atoms, 36 k-points, bands at 4 k-points): 34 s on 16 vCPUs (Intel Xeon).", "r²SCAN+SOC single point with band energies (13 atoms, 32 k-points, with a search for the band edges over many further k-points): 30 s on 16 vCPUs (AMD EPYC).", "Together these used 17 vCPU-minutes.", "Of these, the runs added for a study of the band edges with spin–orbit coupling (methods run: r²SCAN+SOC) used 8.0 vCPU-minutes.", "A calculation may also rest on runs that weren't added for it."]}}